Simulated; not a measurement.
{"formula": "LaMg2Zn2In2", "space_group": "R-3m", "property": "optical response and colour of a metal", "method": {"name": "r²SCAN", "program": "dft", "known_error": "In our tests on 21 metals, its reflectance near 633 nm missed the measured one by 4 percentage points in the median, but by 19 to 28 in copper, TiN and AuAl₂, and in an earlier test by 38 in VN."}, "notes": ["The spectrum is that of independent particles, without local fields or spin–orbit coupling. The free electrons' damping isn't calculated, but taken as 0.1 eV. The transitions between bands are smeared by 0.1 eV, and their lifetimes, which would smooth peaks and dips, are left out.", "A reflectance is a flat surface's at normal incidence, and the colour is that of its mirror reflection in daylight. They and ε are means over polarisations. The film is free-standing and has that mean ε, and the sunlight is AM1.5G. The sphere is far smaller than the wavelength, and a value for a range is a mean over photon energy.", "r²SCAN misplaces the f levels of La, so the transitions from or to them are unreliable.", "The lowest plasmon is taken as the first energy at which ε₁ rises through zero with an ε₂ under 2, or under 5 if that zero is sharp. The strongest peak of energy loss can lie far higher. Over 8 eV ε₁ often grazes zero, so the plasmon can be many eV wide, and another zero could have counted. Its energy hasn't been tested against measurement."], "values": {"unscreened_plasma_energy_of_free_electrons_eV": 3.86, "least_unscreened_plasma_energy_over_polarisations_eV": 2.92, "polarisation_of_plasmon_and_onset": "across c", "lowest_plasmon_eV": 11.98, "interband_onset_eV": null, "reflectance_percent": {"450 nm": 56, "550 nm": 60, "633 nm": 59, "650 nm": 59}, "permittivity_at_633_nm": {"ε1": 1.1, "ε2": 28}, "interband_ε2": {"0.5 eV": 22, "0.75 eV": 21, "1 eV": 28, "1.25 eV": 27, "1.5 eV": 24, "2 eV": 28, "3 eV": 14, "5 eV": 4.8}, "colour_CIELAB": {"L*": 81, "a*": 0, "b*": 3, "C*": 3}, "sunlight_absorbed_by_an_opaque_piece_percent": 43, "daylight_through_a_10_nm_film_percent": 17, "width_of_hyperbolic_range_eV": 0.0, "absorption_of_a_small_sphere_in_water_um2_per_um3": {"400 to 700 nm": 13, "700 to 1350 nm": 4.4}, "mean_interband_ε2_from_800_to_2500_nm": 24}, "structure": {"cell": {"a": 4.64, "c": 26.354}, "sites": [["La", "3a", 0, 0, 0], ["Mg", "6c", 0, 0, 0.135], ["Zn", "6c", 0, 0, 0.4053], ["In", "6c", 0, 0, 0.2505]], "relaxed_in": "r²SCAN", "starting_structure": "a calculated one from the Alexandria database"}, "ground_state": {"method": "r²SCAN", "program": "dft", "energy_above_hull_meV_per_atom": 36, "magnetic_order": "none"}, "notes_on_the_results": {"notes": ["The free electrons' plasma energy is 3.86 eV (4.2 across c and 2.9 along c). The plasmon is given for light polarised across c, where the crystal conducts best. That polarisation's ε₁ first rises through zero at 0.74 eV, but with an ε₂ of 24 that is too damped to count as a plasmon. The lowest zero that is sharp, or has little loss, is the plasmon at 11.98 eV.", "Up to 8 eV, the mean ε₂ of the transitions between bands has local peaks of 28 at 1.1 eV and 31 at 1.8 eV. For light polarised across c, the ε₂ of the transitions between bands is already over 1 at 0.3 eV, the lowest energy that is looked at, so no onset is given. A clear window, in which it stays under 1 just above the plasmon, is looked for only where the plasmon lies under 5 eV.", "At 633 nm, by axis, ε is 4.6 + 30i across c and −6.0 + 25i along c. Depending on the polarisation, it reflects 58% across c and 62% along c, a contrast of 4 points.", "The absorption of a small sphere of it in water has no strong, clear peak between 0.5 and 5 eV, but rises to 73 μm² per μm³ by 5 eV. The sphere's plasmon needs ε₁ near −3.5 and a small ε₂.", "From 2.50 eV to 3.34 eV, ε₁ is negative for one polarisation and positive for another, and that is the widest of several such stretches. But to count as hyperbolic it has to be larger in size than ε₂ in both, and no such range is 0.05 eV wide. Within that stretch it comes nearest at 2.76 eV, where ε is −8.5 + 19i across c and 4.0 + 13i along c."]}, "run_times": {"this_property": ["r²SCAN single point with independent-particle optics (7 atoms, 400 k-points, 100 bands, k·p interpolation between the k-points): 52 s on 4 vCPUs (AMD EPYC)."]}}